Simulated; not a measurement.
{"formula": "SrVO3", "space_group": "Pm-3m", "property": "Raman spectrum", "method": {"name": "harmonic modes at Γ, from force constants by displacements in r²SCAN+U", "program": "The DFT code, with our own scripts for the modes and their symmetries", "known_error": "In our tests on 8 metals, half of 23 measured Raman lines were met within 2.1%, but three were 13 to 15% off."}, "notes": ["Scattering by magnons is left out.", "The k-points can move a metal's low modes far: in our tests a denser mesh raised one by half in one metal, and made a large imaginary one real in another.", "The remaining notes are on the crystal's structure and ground state.", "A real form can lie above another if it is made at high pressure or temperature. DFT can also misrank two forms, as r²SCAN puts rutile above anatase, and hcp Co above bcc.", "r²SCAN+U can choose the wrong magnetic order, or give one to a crystal that really has none.", "A U can give moments to a compound with one d electron that really has none, as it does the metal SrVO₃, and VO₂, whose ions really pair."], "caution": "Some of these results are doubtful; see the notes after them.", "values": {"lines_allowed_by_symmetry": 0, "strongest_line_cm-1": null, "strongest_line_percent_of_area": null, "strongest_line_efficiency_1e-9_per_cm_per_sr": 0, "total_efficiency_1e-9_per_cm_per_sr": 0, "lines": [], "optical_modes_by_where_symmetry_allows_them": {"infrared": "3T1u", "neither Raman nor infrared": "T2u"}}, "structure": {"cell": {"a": 3.844}, "sites": [["Sr", "1a", 0, 0, 0], ["V", "1b", 0.5, 0.5, 0.5], ["O", "3c", 0, 0.5, 0.5]], "relaxed_in": "r²SCAN+U (U = 1 eV on V)", "starting_structure": "a measured one from the Crystallography Open Database"}, "ground_state": {"method": "r²SCAN+U", "program": "dft", "energy_above_hull_meV_per_atom": 12, "magnetic_order": "ferromagnetic"}, "notes_on_the_results": {"notes": ["There is no first-order Raman line. Weaker scattering by pairs of phonons isn't calculated.", "Its harmonic spectrum, by frozen waves, isn't settled, since shifts of the atoms by about 0.003 Å changed the energy or the moments by more than harmonic forces allow. So its stability isn't known, and the same may have spoilt the numbers here.", "The remaining notes are on the crystal's structure and ground state.", "The crystal lies 12 meV per atom above another structure of this formula, one built by analogy with a form of CaVO₃, in space group Cmmm.", "The V ions lie on a symmetry axis and, by a rough count from the net moment, may have their d level partly filled, and no run started from a Jahn–Teller distortion that alternates from ion to ion. So r²SCAN+U could have missed a gap that needs such a distortion, or an order of the orbitals or charges.", "The crystal comes out as a metal with its U, which suits insulators: a U favours moments, and an order of charges or orbitals that would open a gap can be missed."]}, "run_times": {"this_property": ["r²SCAN+U finite-difference Γ-point phonons with their ground state (5 atoms, 1,458 k-points, spin-polarised): 44 s on 16 vCPUs (AMD EPYC)."]}}